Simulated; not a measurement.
{"formula": "SrMnGe2O6", "space_group": "C2/c", "property": "relaxed structure and formation energy", "method": {"name": "r²SCAN+U (U = 1.7 eV on Mn)", "program": "dft", "known_error": "On oxides and halides with a U in our tests, it missed measured formation enthalpies by 0.03 eV per atom and volumes by 1% on average. Its competing phases and elements may have used any of our builds. Put on one zero, their energies agreed within 0.13 meV per atom in nine of ten, but about one magnetic run in fifty ended in another state."}, "notes": ["A learned potential took the relaxation's first steps, and DFT finished it. No distortion of lower symmetry was looked for, except any that an order of spins or orbitals brings, so the crystal may be unstable against one.", "The hull is built from a list of measured and predicted phases of these elements, in the same method. Most of those were relaxed by a learned potential and then loosely by DFT, which in a few left the potential's cell as it was.", "The energies of the metals with a U, and of O₂, F₂ and Cl₂, each have a shift that is fitted to measured formation enthalpies.", "A label such as O1 counts that element's sites, in the structure's order.", "The formation energy is relative to fcc Sr (ferromagnetic in r²SCAN, unlike the real metal; the moments lower that metal by about 8 meV per Sr atom), Mn's fitted energy, diamond Ge and O₂'s fitted energy.", "Our list of phases has no other structure of this formula, so none was compared.", "The relaxed crystal is itself among the listed phases, one from the Materials Project.", "Its gap is called direct or indirect in the zone of the magnetic cell, which is twice as large as the crystal's primitive cell and folds its bands.", "In our tests on oxides of divalent Mn or Ni, the gap in r²SCAN with a U was mostly too narrow, by up to 1.8 eV.", "r²SCAN+U can choose the wrong magnetic order, or give one to a crystal that really has none."], "structure": {"cell": {"a": 10.395, "b": 9.42, "c": 5.529, "beta": 104.74}, "sites": [["Sr", "4e", 0, 0.1914, 0.25], ["Mn", "4e", 0, 0.5936, 0.25], ["Ge", "8f", 0.2178, 0.0953, 0.7812], ["O", "8f", 0.1108, 0.413, 0.1392], ["O", "8f", 0.142, 0.2544, 0.6823], ["O", "8f", 0.1465, 0.0219, 0.0181]], "relaxed_in": "r²SCAN+U (U = 1.7 eV on Mn)", "before_relaxation": {"source": "a calculated one from the Materials Project", "space_group": "C2/c", "cell": {"a": 10.532, "b": 9.533, "c": 5.61, "beta": 104.92}, "sites": [["Sr", "4e", 0, 0.1908, 0.25], ["Mn", "4e", 0, 0.5937, 0.25], ["Ge", "8f", 0.218, 0.0956, 0.781], ["O", "8f", 0.1105, 0.4123, 0.1386], ["O", "8f", 0.1404, 0.2533, 0.6799], ["O", "8f", 0.1465, 0.0224, 0.0177]]}}, "values": {"formation_energy_eV_per_atom": -2.322, "energy_above_hull_meV_per_atom": 0, "band_gap_eV": 1.97, "gap_is_direct": false, "least_direct_gap_eV": 1.99, "density_g_per_cm3": 4.87, "volume_Å3_per_atom": 13.09, "magnetic_order": "antiferromagnetic", "kind_of_order_is_decided_in_this_method": true, "net_moment_μB_per_formula_unit": 0.0, "dimensions_of_bonding": 3, "is_polar": false, "nearest_neighbours_Å": {"Ge–O": 1.72, "Mn–O": 2.16, "Sr–O": 2.53}, "neighbours": {"Sr": "8 O at 2.53 to 2.74 Å", "Mn": "6 O (2 at 2.16, 2 at 2.17 and 2 at 2.23 Å) [MnO₆ octahedron, angles 80 to 97°]", "Ge": "4 O (2 at 1.72, 1 at 1.80 and 1 at 1.83 Å) [GeO₄ tetrahedron, angles 101 to 119°]", "O1": "1 Ge at 1.72 Å, 2 Mn at 2.17 and 2.23 Å and 1 Sr at 2.53 Å", "O2": "1 Ge at 1.72 Å, 1 Mn at 2.16 Å (Ge–O–Mn 143°) and 1 Sr at 2.54 Å", "O3": "2 Ge at 1.80 and 1.83 Å (131° apart) and 2 Sr at 2.72 and 2.74 Å"}, "shortest_distances_of_other_pairs_Å": {"Mn–Mn": 3.28, "Ge–Ge": 3.3, "Sr–Ge": 3.34, "Mn–Ge": 3.38, "Sr–Mn": 3.43}, "lowest_mixture_of_other_formulas": [{"formula": "MnGeO3", "space_group": "R-3", "share_of_atoms": 0.5, "formation_energy_eV_per_atom": -1.996, "structure_is_from": "the Materials Project"}, {"formula": "SrGeO3", "space_group": "P-1", "share_of_atoms": 0.5, "formation_energy_eV_per_atom": -2.61, "structure_is_from": "the Materials Project"}], "energy_above_that_mixture_meV_per_atom": -19}, "measured": ["Measured: band gap 3.39 eV (powder, diffuse reflectance)."], "notes_on_the_results": {"notes": ["Through its 8 O, Sr shares edges with 2 Sr, 3 Mn and 4 Ge, and corners with 4 Ge. Through its 6 O, Mn shares edges with 3 Sr and 2 Mn, and corners with 6 Ge. Through its 4 O, Ge shares edges with 2 Sr, and corners with 2 Sr, 3 Mn and 2 Ge (Ge–O–Ge 131°).", "Occupations of the d shells' natural orbitals, out of 1 for each spin, with U = 1.7 eV on Mn: Mn, majority 1.00 × 3, 0.99 × 2 and minority 0.09, 0.08, 0.03 × 2, 0.02."]}, "run_times": {"relaxation_and_ground_state": ["The learned potential PET-OMat, first guess at the structure, which DFT may not use (20 atoms): 9 s on 4 vCPUs (AMD EPYC).", "r²SCAN+U single point, 6 runs (20 atoms, spin-polarised): from 11 s (40 k-points) to 28 s (48 k-points, light settings) on 4 vCPUs (AMD EPYC), summing to 1.9 min.", "r²SCAN+U single point, 9 runs (spin-polarised): from 10 s (40 atoms, 20 k-points, light settings) to 16 s (40 atoms, 24 k-points, light settings) on 16 vCPUs (AMD EPYC), summing to 2.0 min.", "r²SCAN+U single point (40 atoms, 72 k-points, spin-polarised): 4 s on one H100 GPU.", "r²SCAN+U relaxation (20 atoms, 40 k-points, spin-polarised, 6 steps): 4 s on one H100 GPU.", "r²SCAN+U single point with band energies (40 atoms, 72 k-points, bands at 59 k-points, spin-polarised): 45 s on 16 vCPUs (AMD EPYC).", "r²SCAN+U single point with band energies (40 atoms, 72 k-points, bands at 27 k-points, spin-polarised): 4 s on one H100 GPU.", "Together these used 53 vCPU-minutes and 12 s of an H100."]}}